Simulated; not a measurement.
{"formula": "Mn2PuS4", "space_group": "Cmcm", "property": "magnetic ground state among collinear orders", "method": {"name": "r²SCAN", "program": "dft", "known_error": "On compounds of Ce, Yb and the actinides in our tests, it told rightly whether a magnet has a net moment or is an antiferromagnet in 29 of 41, and gave moments to 30 of 43 that have no magnetic order."}, "notes": ["The moments are spins alone, and a site's is that within a sphere whose radius is about 0.4 of its atom's shortest bond.", "A label such as S1 counts that element's sites, in the structure's order.", "The values with spin–orbit coupling rest on a further run, with no atom moved and the spins started along c. All the others leave it out. A small change in an actinide's spin doesn't show that the coupling matters little.", "The polarisation is averaged over about 0.1 eV.", "A partly filled 5f shell has several states in r²SCAN, and a calculation can end in one that is up to 0.1 eV per atom above the lowest, with another gap and another ranking of the magnetic orders.", "The moments on plutonium are the spins alone, without the orbital moment, which opposes the spin and is usually as large or larger. The real moments on plutonium, and their order, may be quite different, or they may vanish. With five 5f electrons plutonium's real moment is about 1 μB at most, and with six it is zero, so a larger spin here doesn't mean a larger real moment.", "Without a U, r²SCAN can turn an insulating sulfide or selenide with moments into a metal, as r²SCAN did GaV₄S₈ in our tests, though most such metals had no gap in HSE06 either.", "r²SCAN can give a metal moments that are too large, or that the real one lacks, and can choose the wrong order."], "caution": "Some of these results are doubtful; see the notes after them.", "structure": {"cell": {"a": 3.72, "b": 12.011, "c": 12.176}, "sites": [["Mn", "8f", 0, 0.368, 0.0651], ["Pu", "4c", 0, 0.1145, 0.25], ["S", "4a", 0, 0, 0], ["S", "4c", 0, 0.4451, 0.25], ["S", "8f", 0, 0.2744, 0.613]], "relaxed_in": "r²SCAN", "starting_structure": "a calculated one from the Alexandria database"}, "values": {"magnetic_order": "ferromagnetic", "kind_of_order_is_decided_in_this_method": true, "net_moment_μB_per_formula_unit": 14.0, "magnetisation_T": 1.2, "site_moments_μB": {"Mn": 4.11, "Pu": 4.68, "S1": 0.03, "S2": -0.06}, "spin_polarisation_at_fermi_level_percent": 100, "whole_band_gap_of_the_insulating_spin_eV": 1.21, "with_spin_orbit": {"sizes_of_spin_moments_μB": {"Mn": 4.11, "Pu": 4.46}, "net_spin_moment_μB_per_formula_unit": 13.83}, "without_it_on_the_same_k_points": {"sizes_of_spin_moments_μB": {"Mn": 4.11, "Pu": 4.68}, "net_spin_moment_μB_per_formula_unit": 14.0}, "list_of_orders": [{"order": "parallel spins", "energy_meV_per_magnetic_atom": 0}, {"order": "spins opposed in all of the Mn–Mn pairs at 3.55 Å, half at 3.74 Å, all of the Mn–Pu pairs at 3.79 Å, none of the Mn–Mn pairs at 4.50 Å, none at 5.14 Å and none of the Mn–Pu pairs at 5.31 Å", "energy_meV_per_magnetic_atom": 20}, {"order": "spins opposed in all of the Mn–Mn pairs at 3.55 Å, half at 3.74 Å, none of the Mn–Pu pairs at 3.79 Å, none of the Mn–Mn pairs at 4.50 Å, none at 5.14 Å and all of the Mn–Pu pairs at 5.31 Å", "energy_meV_per_magnetic_atom": 33}, {"order": "Mn opposed to Pu (spins opposed in none of the Mn–Mn pairs at 3.55 Å, none at 3.74 Å, all of the Mn–Pu pairs at 3.79 Å, none of the Mn–Mn pairs at 4.50 Å, none at 5.14 Å and all of the Mn–Pu pairs at 5.31 Å)", "energy_meV_per_magnetic_atom": 57}, {"order": "spins opposed in all of the Mn–Mn pairs at 3.55 Å, none at 3.74 Å, all of the Mn–Pu pairs at 3.79 Å, none of the Mn–Mn pairs at 4.50 Å, all at 5.14 Å and all of the Mn–Pu pairs at 5.31 Å", "energy_meV_per_magnetic_atom": 65}]}, "ground_state": {"method": "r²SCAN", "program": "dft", "energy_above_hull_meV_per_atom": 38}, "notes_on_the_results": {"notes": ["By their coarse meshes of k-points, the list's energies can be several meV off.", "The pairs that S bridges at over 140° are Mn–S–Mn at 5.14 Å (180°); Mn–S–Pu at 5.31 Å (156°); and Pu–S–Pu at 6.68 Å (180°).", "This is the lowest state found from 16 collinear starts. The list's distances and energies, per Mn or Pu atom, are from rougher runs with fewer k-points, on the structure relaxed from parallel spins. With the two compared states relaxed and with the full k-points, the best other state lies 10.4 meV per Mn or Pu atom higher. The list leaves out further states, from +36 up.", "The best other state, which lay at +20 meV per Mn or Pu atom in the rougher runs, has relaxed into a structure that differs from the ground state's by a strain of up to 1.9% and shifts of up to 0.04 Å. A start with parallel spins that is relaxed from there reaches no clearly lower form.", "It is a half-metal, with its gap in the minority spin. r²SCAN puts the filled 5f levels of plutonium too high and the empty ones too low, which can close a gap, and then makes its magnetic order and spin polarisation unreliable."]}}